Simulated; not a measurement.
{"formula": "Sm", "space_group": "R-3m", "property": "relaxed structure and ground state", "method": {"name": "vdW-DF2", "program": "VASP 6.6.1", "in_general": "The crystal is relaxed with density functional theory in VASP, a plane-wave PAW code, using vdW-DF2, a nonlocal van der Waals functional, with spin. DFT starts from a learned potential's guess (PET-MAD or PET-OMat) where that lies near the starting structure, and from the starting structure too where the guess goes far. A few collinear magnetic orders are tried wherever a moment survives, and the relaxation keeps the starting symmetry unless such an order lowers it. All this is at 0 K, for perfectly ordered crystals, without zero-point energy, spin–orbit coupling or a Hubbard U. VASP gives the energies, forces and stresses, and our own optimiser moves the atoms and the cell, with the stress corrected for the finite cutoff.", "caveats": ["Holding 4f in the core can leave false steps in formation energy against La and Lu, which keep it in the valence. We haven't measured them in vdW-DF2. A frozen 4f shell overstates the lanthanides' contraction. In our r²SCAN tests against measured cells, insulators' volumes were typically 2% too large with Pr or Nd and 1 to 2% too small with Dy to Tm, against 0.5% too large with Y, La or Lu.", "Our PAW files hold the 4f electrons of Sm in the core, as those of a trivalent ion, so its 4f moments and levels are left out unless a method treats that shell by name."]}, "notes": ["Sm is calculated as trivalent, with its 4f electrons held in the core, so their moment and levels are left out.", "Holding 4f in the core can leave false steps in formation energy against La and Lu, which keep it in the valence. We haven't measured them in vdW-DF2. A frozen 4f shell overstates the lanthanides' contraction. In our r²SCAN tests against measured cells, insulators' volumes were typically 2% too large with Pr or Nd and 1 to 2% too small with Dy to Tm, against 0.5% too large with Y, La or Lu."], "structure": {"cell": {"a": 3.723, "c": 26.864}, "sites": [["Sm", "3a", 0, 0, 0], ["Sm", "6c", 0, 0, 0.2224]], "relaxed_in": "vdW-DF2", "starting_structure": "a measured one from the Crystallography Open Database", "before_relaxation": {"space_group": "R-3m", "cell": {"a": 3.621, "c": 26.249}, "sites": [["Sm", "3a", 0, 0, 0], ["Sm", "6c", 0, 0, 0.2222]]}}, "values": {"volume_Å3_per_atom": 35.82, "density_g_per_cm3": 6.97, "formation_energy_eV_per_atom": 0.0, "band_gap_eV": 0.0, "magnetic_order_without_4f_moments": "none"}, "measured": ["Measured at an unlisted temperature: a = 3.621 Å and c = 26.249 Å (Daane et al., Acta Crystallographica, 1954; COD 9014498). The relaxed volume is 8.2% larger. In the measured cell, the relaxed fractional coordinates put every atom within 0.01 Å of its measured place."], "notes_on_the_results": {"notes": ["Relaxed Sm: space group R-3m, 3 atoms in the primitive cell, 35.82 Å³ per atom, 6.97 g/cm³", "Neighbours: Sm1 has 12 Sm (6 at 3.67 and 6 at 3.72 Å) [cuboctahedron]. Sm2 has 12 Sm (3 at 3.67, 3 at 3.68 and 6 at 3.72 Å) [anticuboctahedron].", "Formation energy: 0.000 eV per atom, from rhombohedral Sm (space group R-3m).", "Magnetism: no moments. No lower state came from starting with parallel or opposed spins. Sm's 4f moment is left out, since its 4f electrons are held in the core.", "Band gap (vdW-DF2): none, so it is a metal. The density of states at the Fermi level, averaged over about 0.1 eV, is 1.41 per eV per atom."]}, "run_times": {"this_calculation": ["VASP, vdW-DF2 single point, 8 runs (light settings): from 19 s (3 atoms, 392 k-points) to 2.1 min (6 atoms, 196 k-points, spin-polarised) on 16 vCPUs, summing to 6.0 min.", "The learned potential PET-OMat, finite-difference Hessian to precondition DFT's relaxation, 2 runs (3 atoms): 7 to 10 s each on 4 vCPUs (Intel Xeon).", "VASP, vdW-DF2 relaxation, 2 runs (3 atoms, 4 steps): 2.7 min (242 k-points) and 3.3 min (1,058 k-points) on 16 vCPUs.", "VASP, vdW-DF2 single point with band energies (3 atoms, 512 k-points, bands at 126 k-points): 50 s on 16 vCPUs (AMD EPYC).", "Together these used 3.4 vCPU-hours."]}}